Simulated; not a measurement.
{"formula": "Ta2C", "space_group": "P-31m", "property": "orbital make-up of the electronic states", "method": {"name": "r²SCAN, with Löwdin's projections of the states", "program": "our DFT code", "known_error": "In our tests on 61 crystals, our DFT code and VASP agreed within 0.05 eV on a centre and 1 point on a share nine times in ten, but another choice of orbitals often changes a share by 10 to 60% of itself, and typically moves a centre by 0.1 eV, or by 0.3 for an early metal's d and 0.7 for a metal's p."}, "notes": ["Our DFT code projects the states on free atoms' orbitals, made orthogonal by Löwdin's method, and our own script averages over energy, so counts and shares are approximate.", "A shell's centre is the mean energy of the middle 80% of its filled states, over all its element's atoms, and its marks are the means around their 10% and 90% points. Its count includes its share of the bonds, so a formally empty shell has one too.", "Energies are from the Fermi level, and states are counted down to −17 eV. A shell may have gaps between its marks, so its centre is a mean and needn't be a level. Weight in a distant band can pull a mark far out, and the centre too.", "Densities of states are of both spins, and are converged to about 5%, except beside narrow peaks and in dips. Those at the Fermi level are averaged over about 0.1 eV, so beside a steep edge they take in its tail.", "The rest of the states lies in shells that aren't named, such as most elements' outer s, or in no orbital, as between the atoms. Most metals' empty p shells aren't projected on, so their neighbours' counts and shares take in part of that weight.", "These states are calculated without spin–orbit coupling, which would split Ta 5d."], "structure": {"cell": {"a": 5.405, "c": 4.906}, "sites": [["Ta", "6k", 0.338, 0, 0.2472], ["C", "1a", 0, 0, 0], ["C", "2d", "1/3", "2/3", 0.5]], "relaxed_in": "r²SCAN", "starting_structure": "a calculated one from the Alexandria database"}, "values": {"filled_shells": {"Ta 5d": {"electrons_per_atom": 3.9, "centre_eV": -2.82, "lower_mark_eV": -7.5, "upper_mark_eV": -0.7}, "C 2p": {"electrons_per_atom": 3.3, "centre_eV": -4.54, "lower_mark_eV": -6.4, "upper_mark_eV": -2.4}}, "states_at_the_fermi_level_per_eV_per_atom": 0.32, "mean_states_per_eV_per_atom_in_ranges_from_the_fermi_level": {"−1.5 to 0 eV": 0.59, "−0.3 to 0 eV": 0.34, "0 to 0.3 eV": 0.3, "0 to 1.5 eV": 0.33}, "shares_at_the_fermi_level_percent": {"Ta 5d": 86, "C 2p": 7, "the rest": 7}, "states_at_the_fermi_level_per_eV_per_atom_of_its_element": {"Ta 5d": 0.41, "C 2p": 0.066}}, "ground_state": {"method": "r²SCAN", "program": "our DFT code", "energy_above_hull_meV_per_atom": 61, "magnetic_order": "none"}, "notes_on_the_results": {"notes": ["Within 1.5 eV of the Fermi level the density of states, per eV and atom and averaged over about 0.1 eV, is highest (1.06) at −1.05 eV. It stays above half of that from −1.28 to −0.78 eV. Within 1.5 eV of the Fermi level it is lowest (0.29) at +0.25 eV.", "The remaining notes are on the crystal's structure and ground state.", "The crystal lies 61 meV per atom above another structure of this formula, a measured one (COD 8101059) in space group P-3m1."]}, "run_times": {"this_property": ["Our DFT code, r²SCAN single point with density of states (9 atoms, 448 k-points, 14×14×14 k-mesh for the density of states): 13 s on 16 vCPUs (AMD EPYC)."]}}